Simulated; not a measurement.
{"formula": "MgNbF6", "space_group": "C2/m", "property": "effective masses", "method": {"name": "r²SCAN without spin–orbit coupling or phonons, as the bare bands' conductivity masses, averaged over each edge's carriers at 300 K", "program": "The DFT code and BoltzTraP2 26.3.1", "known_error": "We have no test on magnets or on bands as narrow as its electrons' and holes', whose masses depend strongly on the functional, and whose real carriers often hop as small polarons."}, "notes": ["A carrier's mass is the harmonic mean over directions.", "The distance to the next band is the least at one k-point, among the states within 0.1 eV of the edge.", "A density-of-states mass is that of one band with both spins which would hold as many carriers.", "The moments are held in their order, which a real crystal may have lost at 300 K. Another order, even of nearly the same energy, can halve or double a heavy mass.", "Values are capped at 50 mₑ. A heavier mass is only rough, and the interpolation's noise can make it far too light.", "Coordinates of k are in the reciprocal axes of the conventional cell.", "The remaining notes are on the crystal's structure and ground state.", "r²SCAN can choose the wrong magnetic order, or give one to a crystal that really has none."], "caution": "Some of these results are doubtful; see the notes after them.", "values": {"electron_mass_mₑ": 14, "electron_masses_by_direction_mₑ": {"along b": 8.9, "at 8° from c": 11, "at 8° from the normal to the bc plane": "over 50"}, "electron_density_of_states_mass_mₑ": 12, "effective_density_of_conduction_states_at_300_K_per_cm3": 1.1e+21, "conduction_bottom_at": "zone-boundary point k = (1, 0, 0)", "distance_to_the_next_conduction_band_of_its_spin_eV": 0.0, "distance_to_the_conduction_bottom_of_the_other_spin_eV": 0.48, "hole_mass_mₑ": "over 50", "hole_masses_by_direction_mₑ": {"along b": 26, "at 3° from the normal to the ab plane": "over 50", "at 3° from a": "over 50"}, "hole_density_of_states_mass_mₑ": 25, "effective_density_of_valence_states_at_300_K_per_cm3": 3.2e+21, "valence_top_at": "zone-boundary point k = (0.5, 0.5, 0)", "distance_to_the_next_valence_band_of_its_spin_eV": "over 3", "distance_to_the_valence_top_of_the_other_spin_eV": "over 3"}, "structure": {"cell": {"a": 9.07, "b": 5.698, "c": 5.331, "beta": 122.88}, "sites": [["Mg", "2a", 0, 0, 0], ["Nb", "2d", 0, 0.5, 0.5], ["F", "4i", 0.252, 0, 0.1492], ["F", "8j", 0.0427, 0.2465, 0.2945]], "relaxed_in": "r²SCAN", "starting_structure": "a calculated one, made by putting other elements into a structure from the Materials Project or the Crystallography Open Database and relaxing it with the learned potential PET-OMat"}, "ground_state": {"method": "r²SCAN", "program": "dft", "energy_above_hull_meV_per_atom": 11, "magnetic_order": "ferromagnetic", "kind_of_order_is_decided_in_this_method": false}, "notes_on_the_results": {"notes": ["Electrons, whose edge lies at the zone-boundary point k = (1, 0, 0): 8.91 mₑ along b, 11.1 at 8° from c and 68 at 8° from the normal to the bc plane, with a harmonic mean of 13.8. Their density-of-states mass, that of one band with both spins which would hold as many carriers as all their valleys do, is 12.2 mₑ. At the edge's own wavevector, the next band of its spin lies 0.19 eV higher. Among the states within 0.1 eV of the edge, that vertical distance falls to zero. The other spin's edge lies about 0.48 eV higher.", "Holes, whose edge lies at the zone-boundary point k = (0.5, 0.5, 0): 26.3 mₑ along b, 150 at 3° from the normal to the ab plane and 260 at 3° from a, with a harmonic mean of 62. Their density-of-states mass, that of one band with both spins which would hold as many carriers as all their valleys do, is 25.1 mₑ. At the edge's own wavevector, the next band of its spin lies 5.63 eV lower. Among the states within 0.1 eV of the edge, that vertical distance falls to about 5.34 eV. The other spin's edge lies about 5.38 eV lower.", "HSE06 puts the conduction bottom at Γ, so the electrons' masses may differ from these.", "The gap of these bands, 0.77 eV, is well under HSE06's, 2.34, so their edges may be other states than the real ones, or have other shapes.", "The remaining notes are on the crystal's structure and ground state.", "The crystal's relaxation began in space group Fm-3m with 8 atoms in the primitive cell, and didn't keep that symmetry.", "The magnetic order is undecided, since the lowest states are too close to rank with confidence.", "Without a U, the gap in r²SCAN of a compound with moments on an open d shell can be several times too narrow."]}, "run_times": {"this_property": ["r²SCAN single point with band energies, 4 runs (8 atoms, 7×7×7 k-mesh, spin-polarised): from 13 s (bands at 139 k-points) to 20 s (bands at 303 k-points) on 16 vCPUs (AMD EPYC), summing to 64 s.", "BoltzTraP2, band interpolation and Boltzmann transport (8 atoms, 4 bands, 402 irreducible k-points): 7 s on 4 vCPUs (Intel Xeon).", "Together these used 18 vCPU-minutes."]}}